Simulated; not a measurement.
{"material": "amorphous Al₈₆Y₁₄ oxide", "family": "amorphous high-κ oxides", "design": {"base": "Al", "second": "Y", "second_percent": 14, "third": null, "third_percent": 0, "fourth": null, "fourth_percent": 0, "nitrogen": 0}, "nominal_atomic_percent": {"Al": 34.4, "O": 60.0, "Y": 5.6}, "method": "One cell of this glass, which learned potentials quenched from the melt and DFT then relaxed. One cell's values scatter about the glass's. Springs kept the hot anions from pairing. So fast a quench leaves more disorder than a real glass has, and the composition may really crystallise or unmix. VASP then calculated the cells in r²SCAN+rVV10 at one k-point, without spin. A cell counts as relaxed if no force is over 0.15 eV/Å. A learned potential proposes how the ions follow a strain or a field, and directions in which it slides are pinned. That can leave one cell's modulus a fifth too high. The moduli are Voigt's averages, an upper bound. Neighbours are counted within 1.32 times the cation's usual distance to its three nearest anions, and their means are over the cations. The mean bond length averages each kind of bond's median. The formation energy is from the elements' crystals and molecules, whose runs had their own cutoff and k-meshes, with no correction. The electrons' responses are plain r²SCAN's. The spectrum is of independent electrons on a finer mesh, with the empty bands raised by HSE06's shift. Tauc's line is fitted where α is 30,000 to 200,000 per cm, and no gap is given where it ends well below the cells' lowest transitions. The index is at 633 nm, from ε∞ in a finite field, with that spectrum's dispersion.", "check_against_measurements": {"summary": "Against measurements on dense films and bulk glasses of oxides and oxynitrides, this method's mean error, and its root-mean-square error in a change, were: density 1% low and 5% (45 cases); Young's modulus 18% low and 21% (29 cases); index 1% high and 3% (34 cases); dielectric constant κ 3% low and 37% (76 cases); Tauc gap 13% low and 23% (31 cases, and 1 with no value). Over amorphous materials of all sorts, they were 1% high and 2% for 50 bond lengths, and 1% high and 13% for 53 coordination numbers. No formation energy or thermal conductivity was compared.", "properties": {"density": {"bar": "met", "least_change_taken_as_resolved": "12%"}, "Young's modulus": {"bar": "missed, with an error in a change of 21% (23% among films), against a bar of 11% and 64% for predicting no change", "least_change_taken_as_resolved": "26%"}, "refractive index": {"bar": "missed, with an error in a change of 4.1% among films, against a bar of 3.5% and 19% for predicting no change", "least_change_taken_as_resolved": "7%"}, "dielectric constant κ": {"bar": "missed, with an error in a change of 37% (45% among films), against a bar of 15% and 90% for predicting no change", "least_change_taken_as_resolved": "57%"}, "Tauc gap": {"bar": "missed, with an error in a change of 23%, against a bar of 9% and 39% for predicting no change", "least_change_taken_as_resolved": "26%"}, "mean bond length": {"bar": "missed, with an error in a change of 2.7% among films, against a bar of 2% and 22% for predicting no change", "least_change_taken_as_resolved": "4%"}, "mean coordination number": {"bar": "missed, with an error in a change of 13% (15% among films), against a bar of 10% and 69% for predicting no change", "least_change_taken_as_resolved": "17%"}}}, "atoms_in_the_cell": {"Al": 35, "O": 60, "Y": 5}, "density_g_per_cm3": 3.287, "youngs_modulus_gpa": 123.147, "mean_coordination": 4.625, "mean_bond_length_angstrom": 1.885, "formation_energy_ev_per_atom": -3.285, "static_dielectric_constant": 8.534, "refractive_index": 1.691, "tauc_gap_ev": 5.598, "bulk_modulus_gpa": 87.764, "shear_modulus_gpa": 48.631, "electronic_dielectric_constant": 2.813, "hse06_gap_between_levels_at_gamma_ev": 5.025, "failures": [], "structure_from_the_learned_potential": {"cubic_cell_side_angstrom": 10.598, "positions_angstrom": {"Al": [[2.947, 3.697, 8.437], [6.589, 9.527, 4.679], [5.625, 6.846, 6.072], [4.655, 8.831, 7.548], [4.17, 0.462, 9.495], [10.331, 7.683, 7.843], [2.554, 6.704, 7.989], [4.867, 5.752, 9.051], [8.827, 5.645, 1.519], [6.897, 8.171, 2.398], [4.463, 2.86, 0.289], [0.308, 4.04, 5.388], [2.136, 2.95, 2.831], [9.694, 2.739, 2.972], [0.295, 6.617, 4.872], [7.564, 3.228, 0.952], [3.144, 0.074, 3.877], [0.574, 0.267, 2.526], [1.74, 9.053, 6.166], [2.693, 9.491, 1.011], [6.04, 5.686, 1.184], [9.397, 9.134, 3.873], [0.505, 7.589, 2.288], [10.594, 0.315, 8.063], [7.706, 4.397, 9.123], [6.985, 1.436, 9.13], [6.975, 1.86, 3.514], [5.513, 8.506, 10.301], [2.922, 0.95, 6.811], [1.376, 1.845, 0.061], [3.109, 5.101, 5.502], [4.691, 4.012, 3.005], [8.451, 5.663, 6.638], [10.511, 3.26, 8.207], [9.204, 0.705, 5.348]], "O": [[3.243, 5.112, 7.332], [10.411, 10.559, 4.276], [6.669, 8.986, 0.886], [1.302, 3.99, 9.041], [0.402, 7.92, 6.161], [3.736, 0.955, 5.267], [5.469, 1.523, 10.079], [3.968, 9.516, 10.387], [10.382, 6.332, 1.229], [9.977, 1.393, 1.887], [8.3, 9.651, 5.389], [1.412, 0.055, 6.956], [6.922, 5.77, 5.881], [3.961, 4.189, 9.815], [1.363, 3.267, 1.17], [5.958, 3.22, 3.965], [3.795, 2.863, 1.958], [1.419, 5.38, 5.633], [9.049, 4.39, 7.968], [9.269, 0.785, 7.056], [3.484, 2.527, 7.274], [2.515, 9.222, 4.651], [2.04, 7.874, 1.293], [4.185, 6.414, 5.13], [9.646, 5.301, 5.387], [10.369, 9.272, 2.145], [8.03, 0.111, 9.568], [3.656, 9.762, 2.462], [3.03, 1.77, 9.965], [5.59, 6.732, 10.455], [6.244, 0.641, 4.515], [1.486, 0.194, 0.845], [7.39, 6.513, 2.117], [5.854, 8.752, 6.163], [9.759, 7.45, 3.744], [7.919, 5.139, 0.099], [8.621, 2.044, 4.288], [5.915, 3.88, 1.08], [1.942, 1.197, 3.234], [8.689, 7.192, 7.533], [4.704, 5.703, 2.385], [0.228, 1.676, 9.208], [5.745, 8.294, 3.674], [3.255, 3.919, 4.159], [5.924, 9.198, 8.776], [6.61, 1.298, 7.449], [1.513, 6.797, 3.548], [7.312, 1.669, 1.812], [7.895, 9.477, 3.013], [2.898, 8.26, 7.227], [0.4, 2.853, 6.602], [0.523, 3.401, 3.748], [3.244, 6.532, 9.562], [3.981, 10.549, 7.825], [6.17, 4.671, 8.464], [5.017, 7.012, 7.74], [10.121, 9.285, 8.494], [8.751, 3.959, 2.134], [7.88, 2.774, 9.859], [0.882, 6.653, 8.611]], "Y": [[3.581, 7.563, 3.298], [5.411, 2.25, 6.004], [1.598, 5.6, 0.01], [8.45, 10.483, 1.026], [7.859, 9.503, 7.687]]}}, "structure_relaxed_by_dft": {"cubic_cell_side_angstrom": 10.587, "positions_angstrom": {"Al": [[2.952, 3.699, 8.433], [6.593, 9.517, 4.667], [5.619, 6.857, 6.053], [4.64, 8.831, 7.538], [4.169, 0.459, 9.48], [10.311, 7.663, 7.842], [2.553, 6.695, 7.979], [4.873, 5.755, 9.029], [8.814, 5.639, 1.531], [6.883, 8.158, 2.4], [4.457, 2.851, 0.286], [0.313, 4.028, 5.391], [2.142, 2.952, 2.831], [9.691, 2.738, 2.972], [0.292, 6.598, 4.868], [7.558, 3.224, 0.952], [3.134, 0.065, 3.865], [0.575, 0.266, 2.52], [1.725, 9.04, 6.161], [2.677, 9.47, 0.992], [6.041, 5.676, 1.168], [9.394, 9.12, 3.881], [0.496, 7.571, 2.287], [10.577, 0.311, 8.07], [7.714, 4.4, 9.112], [6.984, 1.434, 9.12], [6.969, 1.867, 3.515], [5.504, 8.504, 10.287], [2.895, 0.96, 6.8], [1.375, 1.847, 0.068], [3.11, 5.094, 5.501], [4.694, 4.011, 2.99], [8.431, 5.656, 6.623], [10.513, 3.258, 8.206], [9.201, 0.712, 5.355]], "O": [[3.25, 5.109, 7.327], [10.397, 10.557, 4.272], [6.658, 8.978, 0.89], [1.31, 3.991, 9.041], [0.391, 7.902, 6.157], [3.712, 0.946, 5.256], [5.468, 1.519, 10.069], [3.957, 9.502, 10.367], [10.36, 6.33, 1.214], [9.969, 1.395, 1.884], [8.299, 9.64, 5.39], [1.399, 0.045, 6.956], [6.919, 5.787, 5.836], [3.99, 4.183, 9.792], [1.366, 3.269, 1.176], [5.944, 3.217, 3.967], [3.797, 2.85, 1.956], [1.42, 5.372, 5.634], [9.049, 4.382, 7.952], [9.254, 0.785, 7.064], [3.472, 2.531, 7.262], [2.499, 9.205, 4.643], [2.027, 7.851, 1.278], [4.174, 6.413, 5.126], [9.636, 5.286, 5.383], [10.367, 9.255, 2.16], [8.024, 0.108, 9.564], [3.634, 9.743, 2.446], [3.031, 1.773, 9.958], [5.596, 6.732, 10.434], [6.241, 0.638, 4.505], [1.476, 0.186, 0.834], [7.375, 6.505, 2.116], [5.846, 8.755, 6.152], [9.749, 7.431, 3.741], [7.903, 5.131, 0.109], [8.615, 2.043, 4.284], [5.909, 3.871, 1.095], [1.942, 1.195, 3.221], [8.666, 7.176, 7.535], [4.687, 5.7, 2.358], [0.23, 1.677, 9.208], [5.731, 8.282, 3.677], [3.253, 3.922, 4.148], [5.908, 9.208, 8.766], [6.605, 1.293, 7.44], [1.508, 6.766, 3.535], [7.305, 1.669, 1.814], [7.884, 9.459, 3.026], [2.89, 8.25, 7.217], [0.422, 2.841, 6.604], [0.53, 3.396, 3.751], [3.252, 6.528, 9.551], [3.96, 10.544, 7.809], [6.189, 4.698, 8.448], [5.01, 7.016, 7.721], [10.111, 9.266, 8.489], [8.743, 3.952, 2.134], [7.876, 2.776, 9.846], [0.884, 6.646, 8.608]], "Y": [[3.568, 7.547, 3.287], [5.396, 2.219, 5.99], [1.607, 5.619, 0.027], [8.436, 10.472, 1.032], [7.846, 9.49, 7.683]]}}, "run_times": ["melt and quench on the learned potential PET-MAD-S 1.6 (with VASP's single points, to correct its pressure), 6 runs (100 atoms): 3,550 to 8,076 s each on 4 vCPUs (AMD EPYC, Intel Xeon).", "r²SCAN+rVV10 relaxation in VASP, 6 runs (100 atoms): 163 to 367 s each on 16 vCPUs (AMD EPYC, Intel Xeon).", "r²SCAN response to a field in VASP, 4 runs (100 atoms): 595 to 1,745 s each on 16 vCPUs (AMD EPYC, Intel Xeon).", "r²SCAN+rVV10 force constants in VASP, 4 runs (100 atoms): 373 to 414 s each on 16 vCPUs (Intel Xeon).", "r²SCAN+rVV10 elastic constants in VASP, 6 runs (100 atoms): 603 to 1,161 s each on 16 vCPUs (AMD EPYC, Intel Xeon).", "HSE06 levels in VASP, 4 runs (100 atoms): 137 to 264 s each on 16 vCPUs (AMD EPYC).", "r²SCAN optical spectrum in VASP, 4 runs (100 atoms): 393 to 775 s each on 16 vCPUs (AMD EPYC, Intel Xeon)."]}